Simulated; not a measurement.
{"formula": "AgAlCr4Te8", "space_group": "F-43m", "property": "effective masses", "method": {"name": "r²SCAN+rVV10 without spin–orbit coupling or phonons, as the bare bands' conductivity masses, averaged over each edge's carriers at 300 K", "program": "The DFT code and BoltzTraP2 26.3.1", "known_error": "We have no test on magnets, whose masses depend strongly on the functional."}, "notes": ["The distance to the next band is the least at one k-point, among the states within 0.1 eV of the edge.", "A density-of-states mass is that of one band with both spins which would hold as many carriers.", "Spin–orbit coupling splits a degenerate valence top, and in our tests on nine cubic crystals made the holes' density-of-states mass 1.8 times lighter.", "The moments are held in their order, which a real crystal may have lost at 300 K. Another order, even of nearly the same energy, can halve or double a heavy mass.", "The remaining notes are on the crystal's structure and ground state.", "r²SCAN+rVV10 can choose the wrong magnetic order, or give one to a crystal that really has none."], "caution": "Some of these results are doubtful; see the notes after them.", "structure": {"cell": {"a": 11.445}, "sites": [["Ag", "4a", 0, 0, 0], ["Al", "4c", 0.25, 0.25, 0.25], ["Cr", "16e", 0.6279, 0.6279, 0.6279], ["Te", "16e", 0.3837, 0.3837, 0.3837], ["Te", "16e", 0.8629, 0.8629, 0.8629]], "relaxed_in": "r²SCAN+rVV10", "starting_structure": "a calculated one, made by putting other elements into a structure from the Materials Project or the Crystallography Open Database and relaxing it with the learned potential PET-OMat"}, "values": {"electron_mass_mₑ": 0.19, "electron_density_of_states_mass_mₑ": 0.091, "effective_density_of_conduction_states_at_300_K_per_cm3": 6.9e+17, "conduction_bottom_at": "Γ", "distance_to_the_next_conduction_band_of_its_spin_eV": 1.04, "distance_to_the_conduction_bottom_of_the_other_spin_eV": 0.21, "hole_mass_mₑ": 0.81, "hole_density_of_states_mass_mₑ": 1.8, "effective_density_of_valence_states_at_300_K_per_cm3": 5.8e+19, "valence_top_at": "Γ", "distance_to_the_next_valence_band_of_its_spin_eV": 0.0, "distance_to_the_valence_top_of_the_other_spin_eV": 0.0}, "ground_state": {"method": "r²SCAN+rVV10", "program": "dft", "energy_above_hull_meV_per_atom": 0, "magnetic_order": "ferromagnetic", "kind_of_order_is_decided_in_this_method": false}, "notes_on_the_results": {"notes": ["Spin–orbit coupling, which is left out, takes much of r²SCAN+rVV10's gap, so the real masses may be far from these, and even several times lighter.", "Three bands of one spin meet at the valence top.", "HSE06 puts a band edge in another valley, so the masses may differ from these.", "The gap of these bands, 0.12 eV, is well under HSE06's, 0.38, but HSE06 can overstate the gaps of such compounds, so either may be the nearer.", "The real crystal may be a metal, without these band edges.", "The remaining notes are on the crystal's structure and ground state.", "The magnetic order is undecided, since the lowest states are too close to rank with confidence.", "The gap depends on the order: in r²SCAN+rVV10 and on the same k-points, another state, with opposed spins and no net moment, has a gap that is 0.45 eV wider.", "Calculated moments can open a gap as narrow as this crystal's in one that is really a metal, as r²SCAN's do in TaSe₂, though a real gap may also be wider."]}, "run_times": {"this_property": ["r²SCAN+rVV10 single point with band energies, 6 runs (14 atoms, 128 k-points, spin-polarised): from 21 s (bands at 10 k-points) to 1.8 min (bands at 320 k-points) on 16 vCPUs (AMD EPYC), summing to 6.3 min.", "BoltzTraP2, band interpolation and Boltzmann transport (14 atoms, 11 bands, 249 irreducible k-points): 8 s on 4 vCPUs (AMD EPYC).", "Together these used 1.7 vCPU-hours."]}}